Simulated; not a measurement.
{"formula": "Ba4ZnSn", "space_group": "C2/c", "property": "magnetic moments under pressure", "method": {"name": "r²SCAN, from cells of slightly less and more volume with the shape and atoms relaxed, at 0 K", "program": "dft", "known_error": "In our tests of r²SCAN on three strongly magnetic metals, the net moment's fall with pressure was within 12% of the measured one in two of them, but three times too small in YFe₂, and in 29 crystals whose d ln m/d ln V was 1 or more, another meta-GGA found no magnetic order in half, and typically differed by a factor of two in the rest."}, "notes": ["The values leave out spin–orbit coupling.", "The remaining notes are on the crystal's structure and ground state.", "r²SCAN can give a metal moments that are too large, or that the real one lacks, and can choose the wrong order."], "caution": "Some of these results are doubtful; see the notes after them.", "values": {"log_moment_slope_with_log_volume": -0.44, "hydrostatic_bulk_modulus_GPa": 13.8}, "structure": {"cell": {"a": 10.948, "b": 15.55, "c": 7.965, "beta": 124.05}, "sites": [["Ba", "8f", 0.1246, 0.1799, 0.0918], ["Ba", "8f", 0.1984, 0.4434, 0.2672], ["Zn", "4e", 0, 0.0018, 0.25], ["Sn", "4e", 0, 0.6351, 0.25]], "relaxed_in": "r²SCAN", "starting_structure": "a calculated one from the Alexandria database"}, "ground_state": {"method": "r²SCAN", "program": "dft", "energy_above_hull_meV_per_atom": 80, "magnetic_order": "ferromagnetic"}, "notes_on_the_results": {"notes": ["With 2% less and more volume (steps of 0.02 in ln V), and the shape and atoms relaxed, in the same magnetic order, the pressure changes by +0.28 and −0.27 GPa, which is a bulk modulus of 13.8 GPa. Each 1% of volume changes a by 0.37%, b by 0.37% and c by 0.51%, and the angles too.", "The integral of the spin density's size, which is 0.35 μB per atom, changes by +0.81% when squeezed and by −0.97% when stretched, so d ln m/d ln V is −0.44. The net moment changes by −0.013 and +0.007 μB per formula unit.", "Its elastic constants didn't settle whether the structure is mechanically stable, and these results are for it with its symmetry kept."]}, "run_times": {"this_property": ["r²SCAN relaxation in a fixed cell, 7 runs (12 atoms, 160 k-points, spin-polarised): from 57 s (1 step) to 3.1 min (3 steps) on 16 vCPUs (Intel Xeon), summing to 14 min."]}}